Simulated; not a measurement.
{"formula": "Y3Zn2", "space_group": "P4/mbm", "property": "orbital make-up of the electronic states", "method": {"name": "r²SCAN, with Löwdin's projections of the states", "program": "our DFT code", "known_error": "In our tests on 61 crystals, our DFT code and VASP agreed within 0.05 eV on a centre and 1 point on a share nine times in ten, but another choice of orbitals often changes a share by 10 to 60% of itself, and typically moves a centre by 0.1 eV, or by 0.3 for an early metal's d and 0.7 for a metal's p."}, "notes": ["Our DFT code projects the states on free atoms' orbitals, made orthogonal by Löwdin's method, and our own script averages over energy, so counts and shares are approximate.", "A shell's centre is the mean energy of the middle 80% of its filled states, over all its element's atoms, and its marks are the means around their 10% and 90% points. Its count includes its share of the bonds, so a formally empty shell has one too.", "In our tests against measurement (in arXiv:1505.05245 and arXiv:2007.11150), r²SCAN put the d states of Zn and Cd 1.6 to 3.2 eV too high.", "Energies are from the Fermi level, and states are counted down to −17 eV. A shell may have gaps between its marks, so its centre is a mean and needn't be a level. Weight in a distant band can pull a mark far out, and the centre too.", "Densities of states are of both spins, and are converged to about 5%, except beside narrow peaks and in dips. Those at the Fermi level are averaged over about 0.1 eV, so beside a steep edge they take in its tail.", "The rest of the states lies in shells that aren't named, such as most elements' outer s, or in no orbital, as between the atoms. Most metals' empty p shells aren't projected on, so their neighbours' counts and shares take in part of that weight.", "The d shell of Y is wide enough to take in part of the neighbours' states, so its weight in the filled states and at the Fermi level can be too high."], "caution": "The crystal's structure or ground state is in some doubt; see the notes after the results.", "structure": {"cell": {"a": 8.166, "c": 3.794}, "sites": [["Y", "2a", 0, 0, 0], ["Y", "4h", 0.1655, 0.6655, 0.5], ["Zn", "4g", 0.3692, 0.8692, 0]], "relaxed_in": "r²SCAN", "starting_structure": "a calculated one from the Alexandria database"}, "values": {"filled_shells": {"Y 4d": {"electrons_per_atom": 2.3, "centre_eV": -1.23, "lower_mark_eV": -4.1, "upper_mark_eV": -0.2}, "Zn 3d": {"electrons_per_atom": 9.9, "centre_eV": -7.1, "lower_mark_eV": -7.2, "upper_mark_eV": -7.0}}, "states_at_the_fermi_level_per_eV_per_atom": 0.51, "mean_states_per_eV_per_atom_in_ranges_from_the_fermi_level": {"−1.5 to 0 eV": 0.87, "−0.3 to 0 eV": 1.15, "0 to 0.3 eV": 1.13, "0 to 1.5 eV": 1.0}, "shares_at_the_fermi_level_percent": {"Y 4d": 78, "Zn 3d": 1, "the rest": 21}, "states_at_the_fermi_level_per_eV_per_atom_of_its_element": {"Y 4d": 0.66, "Zn 3d": 0.008}}, "ground_state": {"method": "r²SCAN", "program": "our DFT code", "energy_above_hull_meV_per_atom": 49, "magnetic_order": "none"}, "notes_on_the_results": {"notes": ["Within 1.5 eV of the Fermi level the density of states, per eV and atom and averaged over about 0.1 eV, is highest (1.67) at +0.30 eV. It stays above half of that from +0.12 to +1.03 eV. Within 1.5 eV of the Fermi level it is lowest (0.47) at the lower end of that range.", "The remaining notes are on the crystal's structure and ground state.", "Another structure of this formula, one from Alexandria in space group P4/mmm, lies 25 meV per atom below the crystal."]}, "run_times": {"this_property": ["Our DFT code, r²SCAN single point with density of states (10 atoms, 225 k-points, 1,088-point k-mesh for the density of states): 29 s on 16 vCPUs (Intel Xeon)."]}}